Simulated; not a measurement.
{"formula": "Cu2SbBr6", "space_group": "C2/m", "property": "orbital make-up of the electronic states", "method": {"name": "r²SCAN+U+rVV10 (U = 3 eV on Cu), with Löwdin's projections of the states", "program": "our DFT code", "known_error": "In our tests on eleven compounds of Cr to Ni, VASP's U, which acts on other orbitals than our DFT code's, gave the d states 1 to 9 points more of the valence edge, in one made the lowest empty state another band's, and moved the d states' centre up by up to 0.4 eV and the anion's p down by up to 0.6 in the five where those were compared, while another choice of orbitals often changes a share by 10 to 60% of itself."}, "notes": ["Our DFT code projects the states on free atoms' orbitals, made orthogonal by Löwdin's method, and our own script averages over energy, so counts and shares are approximate.", "A shell's centre is the mean energy of the middle 80% of its filled states, over all its element's atoms, and its marks are the means around their 10% and 90% points. Its count includes its share of the bonds, so a formally empty shell has one too.", "Energies are from the Fermi level, and states are counted down to −12 eV, or −17 for Sb 5s, Sb 5p and Br 4p. A shell may have gaps between its marks, so its centre is a mean and needn't be a level. Weight in a distant band can pull a mark far out, and the centre too.", "The U lowers the filled states of the shell that it acts on and raises the empty ones, so these figures depend on its size.", "Densities of states are of both spins, and are converged to about 5%, except beside narrow peaks and in dips. Those at the Fermi level are averaged over about 0.1 eV, so beside a steep edge they take in its tail.", "The rest of the states lies in shells that aren't named, such as most elements' outer s, or in no orbital, as between the atoms. Most metals' empty p shells aren't projected on, so their neighbours' counts and shares take in part of that weight.", "These states are calculated without spin–orbit coupling, which would split Br 4p and Sb 5p.", "The remaining notes are on the crystal's structure and ground state.", "r²SCAN+U+rVV10 can choose the wrong magnetic order, or give one to a crystal that really has none."], "caution": "The crystal's structure or ground state is in some doubt; see the notes after the results.", "values": {"filled_shells": {"Cu 3d": {"electrons_per_atom": 9.7, "centre_eV": -2.34, "lower_mark_eV": -3.8, "upper_mark_eV": -0.7}, "Sb 5s": {"electrons_per_atom": 1.9, "centre_eV": -7.96, "lower_mark_eV": -11.8, "upper_mark_eV": -0.5}, "Sb 5p": {"electrons_per_atom": 2.2, "centre_eV": null, "lower_mark_eV": null, "upper_mark_eV": -2.8}, "Br 4p": {"electrons_per_atom": 5.4, "centre_eV": -2.51, "lower_mark_eV": -4.5, "upper_mark_eV": -0.6}}, "states_at_the_fermi_level_per_eV_per_atom": 0.38, "mean_states_per_eV_per_atom_in_ranges_from_the_fermi_level": {"−1.5 to 0 eV": 1.06, "−0.3 to 0 eV": 0.75, "0 to 0.3 eV": 0.34, "0 to 1.5 eV": 0.074}, "shares_at_the_fermi_level_percent": {"Br 4p": 61, "Cu 3d": 32, "Sb 5s": 5, "the rest": 1}, "states_at_the_fermi_level_per_eV_per_atom_of_its_element": {"Cu 3d": 0.55, "Sb 5s": 0.19, "Sb 5p": 0.011, "Br 4p": 0.34}}, "structure": {"cell": {"a": 14.862, "b": 3.905, "c": 9.111, "beta": 98.8}, "sites": [["Cu", "4i", 0.2008, 0, 0.3907], ["Sb", "2a", 0, 0, 0], ["Br", "4i", 0.0415, 0, 0.3077], ["Br", "4i", 0.2108, 0, 0.6615], ["Br", "4i", 0.3663, 0, 0.0199]], "relaxed_in": "r²SCAN+U+rVV10 (U = 3 eV on Cu)", "starting_structure": "a calculated one from the Alexandria database"}, "ground_state": {"method": "r²SCAN+U+rVV10", "program": "our DFT code", "energy_above_hull_meV_per_atom": 57, "magnetic_order": "ferromagnetic", "kind_of_order_is_decided_in_this_method": false}, "notes_on_the_results": {"notes": ["Part of Sb 5p lies far down, among the s bands, which pull its lower mark down to −13.3 eV, and can pull its centre too, which comes out at −4.87 eV, so neither is given as a value.", "Within 1.5 eV of the Fermi level the density of states, per eV and atom and averaged over about 0.1 eV, is highest (1.33) at −0.85 eV. Within 1.5 eV of the Fermi level it is lowest (0.000) at +1.25 eV.", "The remaining notes are on the crystal's structure and ground state.", "The crystal's relaxation moved far from the starting structure.", "The magnetic order is undecided, since the lowest states are too close to rank with confidence.", "The crystal comes out as a metal with its U, which suits insulators: a U favours moments, and an order of charges or orbitals that would open a gap can be missed."]}, "run_times": {"this_property": ["Our DFT code, r²SCAN+U+rVV10 single point with density of states (9 atoms, 400 k-points, 2,312-point k-mesh for the density of states, spin-polarised): 89 s on 16 vCPUs (AMD EPYC)."]}}